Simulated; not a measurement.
{"formula": "CsScCl2F2", "space_group": "P4/mmm", "property": "Bader charges", "method": {"name": "r²SCAN+rVV10, with Bader's analysis of the density", "program": "our DFT code", "known_error": "In our tests on over 100 crystals, our DFT code's and VASP's mean charges of an element differed by 0.01 e in the median, and by about 0.3 e at most, in perchlorates, where our DFT code's match a calculation with all the electrons."}, "notes": ["A Bader charge is not an oxidation state: in a salt it's usually smaller, and in an alloy it also counts how the atoms share the space.", "Our own script averages the atoms' charges, and gives any maximum of the density on a bond between two like atoms of a non-metal or metalloid to those atoms.", "The remaining notes are on the crystal's structure and ground state.", "The gap of a halide in r²SCAN+rVV10 is typically 25 to 35% too narrow, by our tests."], "structure": {"cell": {"a": 4.061, "c": 8.764}, "sites": [["Cs", "1a", 0, 0, 0], ["Sc", "1d", 0.5, 0.5, 0.5], ["Cl", "2h", 0.5, 0.5, 0.2166], ["F", "2e", 0, 0.5, 0.5]], "relaxed_in": "r²SCAN+rVV10", "starting_structure": "a calculated one, made by putting other elements into a structure from the Materials Project or the Crystallography Open Database and relaxing it with the learned potential PET-OMat"}, "values": {"mean_charges_e": {"Cs": 0.86, "Sc": 2.21, "Cl": -0.76, "F": -0.77}, "mean_basin_volumes_Å3": {"Cs": 34.1, "Sc": 8.7, "Cl": 32.4, "F": 16.6}}, "ground_state": {"method": "r²SCAN+rVV10", "program": "our DFT code", "energy_above_hull_meV_per_atom": 18, "magnetic_order": "none"}, "notes_on_the_results": {"notes": ["The basins leave out 3% of the cell, where the density is under 0.001 electrons per bohr³."]}, "run_times": {"this_property": ["Our DFT code, r²SCAN+rVV10 single point with Bader charges (6 atoms, 294 k-points): 11 s on 4 vCPUs (Intel Xeon)."]}}